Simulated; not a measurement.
{"material": "amorphous GeMgO₃ on GaN", "family": "amorphous insulators on GaN and silicon carbide", "design": {"channel": "GaN", "host": "Ge", "guest": "Mg", "share": 0.5, "nitrogen": 0}, "what": "one cell of amorphous GeMgO₃", "formula": "Mg24Ge24O72", "method": "Quenched from the melt with the learned potential PET-MAD, which also gave the vibrations, and relaxed with its cell in r²SCAN (our DFT code). The gap with vibrations is from one snapshot, so its difference from the gap at rest is noisy. A gap is at Γ. It passes over one filled level for every 20 anions, and up to as many empty ones that are spread over fewer than ten atoms. The optical permittivity is from r²SCAN in VASP.", "check_against_measurements": {"summary": "Barriers for holes were compared with 18 photoemission values from three groups, mostly of simple oxides on GaN. A change of insulator within one group's values was 0.63 eV off, against 1.03 eV for predicting no change, but among the metal oxides alone it was hardly better than predicting no change. Barriers for electrons failed the same check (1.6 eV off, no better than no change), and oxynitrides, the interface's own dipole and the other properties are unchecked.", "properties": {"barrier for holes": {"bar": "missed, with an error in a change of 0.63 eV, where 0.5 was allowed and predicting no change gives 1.03", "least_change_taken_as_resolved": "0.65 eV"}}, "failed": {"barrier for electrons": "an error in a change of 1.63 eV, against a bar of 0.50 and 1.60 for predicting no change"}}, "known_limit": "Against 12 measured cases on GaN and SiC, ten of this method's conduction edges were within about 0.8 eV, as often high as low. MgO's was about 3 eV too low, and that of an oxide of Al and Ti 1.5 eV too high. So a change in the barrier for electrons between insulators was no better than predicting none.", "caveats": ["By our own rule, a cell is partly crystallised if its cations' strongest Bragg peak is over half a perfect crystal's. Glassy ones have 0.15 to 0.4 of it, and some lie between.", "The hybrid's gaps of these glasses can miss those of real films by about 2 eV either way. Silica's is 9.9 eV against a measured 8.9 (Afanas'ev and Stesmans, 2000), and MgO's barriers on GaN are 2.3 eV for holes and 0.1 for electrons, against a measured 1.2 and 2.8 (Supardan and colleagues, 2019)."], "quench_ps": 14.7, "partly_crystallised": false, "density_g_cm3": 3.777, "optical_permittivity_zz": 2.846, "gap_ev": {"r2scan": 3.424, "hse06": 4.591, "dielectric_dependent_pbe0": 6.389, "dielectric_dependent_pbe0_with_vibrations": 6.042}, "cations": {"Ge": {"anions_around": 4.167, "median_bond_angstrom": 1.762}, "Mg": {"anions_around": 5.042, "median_bond_angstrom": 2.053}}, "largest_force_left_ev_angstrom": 0.033, "structure_from_learned_potential": {"lattice_angstrom": [[11.519, 0.0, 0.0], [0.0, 11.519, 0.0], [0.0, 0.0, 11.519]], "sites_fractional": [["Ge", 0.377, 0.4887, 0.649], ["O", 0.1559, 0.1808, 0.0288], ["Ge", 0.9472, 0.4019, 0.1229], ["O", 0.5901, 0.933, 0.3725], ["O", 0.0603, 0.7297, 0.0722], ["O", 0.6656, 0.5404, 0.8612], ["O", 0.4132, 0.5563, 0.5206], ["Ge", 0.4074, 0.211, 0.3338], ["O", 0.973, 0.3894, 0.974], ["Ge", 0.6849, 0.1978, 0.6285], ["O", 0.2902, 0.105, 0.7368], ["Mg", 0.5773, 0.1264, 0.8882], ["O", 0.0996, 0.5148, 0.6231], ["O", 0.9515, 0.8437, 0.8699], ["Mg", 0.445, 0.9152, 0.2575], ["O", 0.4656, 0.214, 0.4777], ["O", 0.844, 0.2914, 0.1513], ["O", 0.8353, 0.7797, 0.1533], ["O", 0.4738, 0.0043, 0.597], ["O", 0.1397, 0.2285, 0.5363], ["O", 0.8156, 0.1786, 0.7067], ["O", 0.6908, 0.1511, 0.0341], ["O", 0.9661, 0.0558, 0.5286], ["O", 0.0488, 0.1296, 0.3144], ["O", 0.5529, 0.3098, 0.9536], ["Ge", 0.924, 0.6749, 0.0926], ["Mg", 0.8877, 0.1837, 0.288], ["O", 0.6754, 0.4446, 0.393], ["Ge", 0.1394, 0.8436, 0.4413], ["Ge", 0.4117, 0.9784, 0.0347], ["Mg", 0.9277, 0.28, 0.8347], ["Mg", 0.1709, 0.8405, 0.1477], ["Mg", 0.5719, 0.8864, 0.6848], ["O", 0.253, 0.8279, 0.7458], ["O", 0.2669, 0.2363, 0.2856], ["O", 0.086, 0.3701, 0.1803], ["Mg", 0.1124, 0.7913, 0.9138], ["Mg", 0.4308, 0.2704, 0.0681], ["O", 0.4854, 0.5367, 0.2936], ["O", 0.0319, 0.1558, 0.7585], ["O", 0.9086, 0.4386, 0.7495], ["Ge", 0.2297, 0.4167, 0.2226], ["Ge", 0.6922, 0.8321, 0.4275], ["O", 0.192, 0.9914, 0.4602], ["Mg", 0.6817, 0.8261, 0.0858], ["O", 0.2618, 0.7559, 0.9994], ["O", 0.3119, 0.3512, 0.6309], ["O", 0.8465, 0.2606, 0.4254], ["Mg", 0.592, 0.4096, 0.2579], ["O", 0.7727, 0.9373, 0.9891], ["Ge", 0.9318, 0.0847, 0.6716], ["O", 0.3043, 0.9683, 0.1459], ["O", 0.6059, 0.6791, 0.1194], ["O", 0.1434, 0.3652, 0.8111], ["Ge", 0.2815, 0.6065, 0.0372], ["Ge", 0.8169, 0.0667, 0.0584], ["Mg", 0.88, 0.8292, 0.5699], ["Mg", 0.5805, 0.5621, 0.4713], ["Ge", 0.5324, 0.0502, 0.4652], ["Ge", 0.0928, 0.1089, 0.4568], ["O", 0.8946, 0.6674, 0.6681], ["O", 0.065, 0.9805, 0.114], ["Mg", 0.3769, 0.7384, 0.8571], ["Ge", 0.6029, 0.6138, 0.7389], ["Ge", 0.5331, 0.6731, 0.2506], ["O", 0.3002, 0.3711, 0.0941], ["O", 0.9266, 0.1133, 0.9585], ["O", 0.1826, 0.523, 0.9543], ["O", 0.0727, 0.6565, 0.8029], ["O", 0.6945, 0.8393, 0.5766], ["O", 0.7527, 0.7648, 0.8142], ["O", 0.3925, 0.9221, 0.8897], ["O", 0.531, 0.9142, 0.1043], ["O", 0.0865, 0.8416, 0.2997], ["O", 0.9064, 0.5415, 0.167], ["O", 0.4383, 0.1195, 0.9931], ["O", 0.8665, 0.9512, 0.7042], ["O", 0.7001, 0.3478, 0.6058], ["Mg", 0.5747, 0.5511, 0.0097], ["Mg", 0.8292, 0.4806, 0.8917], ["O", 0.839, 0.0407, 0.203], ["Mg", 0.4149, 0.1744, 0.6397], ["Mg", 0.176, 0.1108, 0.1962], ["Mg", 0.1817, 0.3898, 0.5095], ["O", 0.2381, 0.4574, 0.3682], ["O", 0.24, 0.7332, 0.4713], ["Mg", 0.1742, 0.7138, 0.6364], ["Mg", 0.9255, 0.8929, 0.2532], ["O", 0.6688, 0.5931, 0.6098], ["O", 0.4086, 0.7539, 0.2784], ["O", 0.7654, 0.3248, 0.894], ["O", 0.6318, 0.7012, 0.3703], ["O", 0.6509, 0.988, 0.8036], ["O", 0.4998, 0.2716, 0.23], ["O", 0.893, 0.487, 0.4975], ["O", 0.8384, 0.8513, 0.3982], ["O", 0.6729, 0.1046, 0.5104], ["Ge", 0.7832, 0.9135, 0.8332], ["Ge", 0.9058, 0.7097, 0.8181], ["O", 0.499, 0.4839, 0.7379], ["O", 0.5157, 0.7363, 0.7585], ["Mg", 0.6116, 0.3706, 0.7991], ["O", 0.2812, 0.5835, 0.7333], ["Ge", 0.1512, 0.5178, 0.7977], ["O", 0.2506, 0.5754, 0.1838], ["Ge", 0.7821, 0.3827, 0.4755], ["Ge", 0.2726, 0.9686, 0.7976], ["Mg", 0.1538, 0.3501, 0.9899], ["Ge", 0.6944, 0.3074, 0.0288], ["O", 0.5663, 0.2096, 0.7283], ["O", 0.6625, 0.4342, 0.106], ["O", 0.1491, 0.9692, 0.8927], ["O", 0.0486, 0.8122, 0.5596], ["O", 0.8808, 0.6266, 0.9481], ["Ge", 0.0725, 0.0631, 0.9879], ["Mg", 0.3239, 0.6158, 0.3722], ["O", 0.4178, 0.5974, 0.9709], ["Mg", 0.1761, 0.2341, 0.707], ["Ge", 0.9444, 0.5244, 0.6325], ["O", 0.4286, 0.0583, 0.3419]]}, "structure_after_r2scan": {"lattice_angstrom": [[11.664, 0.18, 0.448], [0.18, 11.639, -0.076], [0.448, -0.076, 11.284]], "sites_fractional": [["Ge", 0.368, 0.4863, 0.6591], ["O", 0.1564, 0.1824, 0.0218], ["Ge", 0.9409, 0.4154, 0.1606], ["O", 0.6307, 0.9057, 0.3497], ["O", 0.0363, 0.7435, 0.095], ["O", 0.6549, 0.5369, 0.8547], ["O", 0.4109, 0.5433, 0.5226], ["Ge", 0.4287, 0.1951, 0.312], ["O", 0.9455, 0.3916, 0.0066], ["Ge", 0.6944, 0.2056, 0.5915], ["O", 0.289, 0.1027, 0.7239], ["Mg", 0.5538, 0.1251, 0.851], ["O", 0.0888, 0.5386, 0.6417], ["O", 0.9311, 0.8511, 0.8922], ["Mg", 0.4398, 0.9065, 0.243], ["O", 0.4091, 0.2388, 0.4591], ["O", 0.8676, 0.3187, 0.2446], ["O", 0.8124, 0.7953, 0.1589], ["O", 0.4905, 0.991, 0.5807], ["O", 0.1603, 0.22, 0.5319], ["O", 0.7861, 0.156, 0.6961], ["O", 0.7104, 0.1866, 0.0994], ["O", 0.9748, 0.0582, 0.5268], ["O", 0.07, 0.1341, 0.3188], ["O", 0.5456, 0.2872, 0.9382], ["Ge", 0.9041, 0.6808, 0.112], ["Mg", 0.9014, 0.1787, 0.3265], ["O", 0.6868, 0.435, 0.3921], ["Ge", 0.1452, 0.8401, 0.4439], ["Ge", 0.4099, 0.9682, 0.0184], ["Mg", 0.941, 0.3051, 0.848], ["Mg", 0.1734, 0.8337, 0.1464], ["Mg", 0.5778, 0.8785, 0.6861], ["O", 0.2566, 0.828, 0.7242], ["O", 0.3107, 0.1913, 0.2288], ["O", 0.0927, 0.399, 0.1777], ["Mg", 0.0874, 0.8063, 0.9292], ["Mg", 0.4125, 0.2544, 0.0768], ["O", 0.5058, 0.5338, 0.2918], ["O", 0.0142, 0.1735, 0.7493], ["O", 0.9007, 0.4588, 0.7721], ["Ge", 0.2297, 0.4462, 0.2089], ["Ge", 0.721, 0.8038, 0.4174], ["O", 0.2059, 0.981, 0.4632], ["Mg", 0.6803, 0.8214, 0.0544], ["O", 0.2406, 0.7581, 0.9864], ["O", 0.3061, 0.3526, 0.6478], ["O", 0.8304, 0.2495, 0.4789], ["Mg", 0.6181, 0.4007, 0.2491], ["O", 0.7535, 0.9747, 0.9998], ["Ge", 0.9223, 0.0914, 0.6724], ["O", 0.305, 0.9521, 0.1413], ["O", 0.613, 0.6753, 0.1088], ["O", 0.1164, 0.3713, 0.8201], ["Ge", 0.2708, 0.6125, 0.0225], ["Ge", 0.8192, 0.0802, 0.0825], ["Mg", 0.8849, 0.8301, 0.5765], ["Mg", 0.5784, 0.55, 0.4663], ["Ge", 0.5664, 0.013, 0.4454], ["Ge", 0.1108, 0.1015, 0.4592], ["O", 0.8792, 0.6796, 0.6874], ["O", 0.0757, 0.9761, 0.105], ["Mg", 0.3626, 0.7407, 0.8373], ["Ge", 0.5932, 0.6031, 0.7328], ["Ge", 0.5541, 0.6701, 0.2529], ["O", 0.3035, 0.3851, 0.0817], ["O", 0.9293, 0.1229, 0.9742], ["O", 0.1706, 0.5254, 0.9585], ["O", 0.055, 0.6678, 0.8257], ["O", 0.7053, 0.8412, 0.5684], ["O", 0.7384, 0.7808, 0.8612], ["O", 0.3807, 0.9189, 0.8728], ["O", 0.5235, 0.898, 0.0809], ["O", 0.0964, 0.852, 0.3038], ["O", 0.8945, 0.5576, 0.1989], ["O", 0.4344, 0.1094, 0.9845], ["O", 0.8728, 0.953, 0.7146], ["O", 0.692, 0.3596, 0.6166], ["Mg", 0.5592, 0.5561, 0.0066], ["Mg", 0.8032, 0.4805, 0.925], ["O", 0.8584, 0.0462, 0.2215], ["Mg", 0.4197, 0.1597, 0.6152], ["Mg", 0.1868, 0.0954, 0.1856], ["Mg", 0.2681, 0.3365, 0.4777], ["O", 0.2614, 0.4496, 0.3545], ["O", 0.2386, 0.7236, 0.467], ["Mg", 0.1672, 0.7096, 0.6376], ["Mg", 0.9378, 0.8888, 0.2437], ["O", 0.6669, 0.5899, 0.598], ["O", 0.4298, 0.7513, 0.2953], ["O", 0.7645, 0.3159, 0.8801], ["O", 0.6529, 0.6802, 0.3678], ["O", 0.6411, 0.9828, 0.8046], ["O", 0.5165, 0.2762, 0.216], ["O", 0.8979, 0.4888, 0.51], ["O", 0.8671, 0.8211, 0.3964], ["O", 0.6563, 0.128, 0.464], ["Ge", 0.7768, 0.928, 0.8456], ["Ge", 0.8912, 0.7157, 0.8427], ["O", 0.4906, 0.4812, 0.7389], ["O", 0.514, 0.7321, 0.7504], ["Mg", 0.6118, 0.3628, 0.78], ["O", 0.2687, 0.5854, 0.7419], ["Ge", 0.1292, 0.5254, 0.8031], ["O", 0.249, 0.5977, 0.1787], ["Ge", 0.786, 0.3957, 0.4884], ["Ge", 0.2661, 0.9664, 0.7803], ["Mg", 0.1452, 0.355, 0.9994], ["Ge", 0.6746, 0.298, 0.008], ["O", 0.5604, 0.2052, 0.6946], ["O", 0.667, 0.434, 0.0789], ["O", 0.1336, 0.9744, 0.8715], ["O", 0.0506, 0.8146, 0.5679], ["O", 0.8631, 0.6273, 0.9702], ["Ge", 0.0719, 0.0692, 0.9859], ["Mg", 0.3388, 0.6103, 0.3761], ["O", 0.4103, 0.6075, 0.9588], ["Mg", 0.1717, 0.2416, 0.7058], ["Ge", 0.9364, 0.5372, 0.6476], ["O", 0.4723, 0.0482, 0.3313]]}, "run_times": ["r²SCAN and HSE06 on the channel's crystal in our DFT code (4 atoms): 11 s on 16 vCPUs (Intel Xeon).", "melt, quench and vibrations of the glass with PET-MAD, 6 runs (120 atoms): 2,277 to 2,876 s each on 4 vCPUs (AMD EPYC).", "r²SCAN relaxation of the glass in our DFT code, 6 runs (120 atoms): 166 to 656 s each on 16 vCPUs (AMD EPYC, Intel Xeon).", "levels of the glass in our DFT code, once with HSE06 and twice with dielectric-dependent PBE0, 6 runs (120 atoms): 335 to 704 s each on 16 vCPUs (AMD EPYC).", "melt and quench of the insulator on the channel with PET-MAD, 10 runs (302 atoms): 1,591 to 2,232 s each on 16 vCPUs (AMD EPYC).", "r²SCAN relaxation of the stack in our DFT code, 10 runs (392 atoms): 380 to 859 s each on 16 vCPUs (AMD EPYC, Intel Xeon)."]}